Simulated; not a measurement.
{"material": "amorphous Hf₅₉La₂₄Al₁₇ oxide", "family": "amorphous high-κ oxides", "design": {"base": "Hf", "second": "Al", "second_percent": 17, "third": "La", "third_percent": 24, "fourth": null, "fourth_percent": 0, "nitrogen": 0}, "nominal_atomic_percent": {"Al": 6.08, "Hf": 21.11, "La": 8.59, "O": 64.22}, "method": "One cell of this glass, which learned potentials quenched from the melt and DFT then relaxed. One cell's values scatter about the glass's. Springs kept the hot anions from pairing. So fast a quench leaves more disorder than a real glass has, and the composition may really crystallise or unmix. VASP then calculated the cells in r²SCAN+rVV10 at one k-point, without spin. A cell counts as relaxed if no force is over 0.15 eV/Å. A learned potential proposes how the ions follow a strain or a field, and directions in which it slides are pinned. That can leave one cell's modulus a fifth too high. The moduli are Voigt's averages, an upper bound. Neighbours are counted within 1.32 times the cation's usual distance to its three nearest anions, and their means are over the cations. The mean bond length averages each kind of bond's median. The formation energy is from the elements' crystals and molecules, whose runs had their own cutoff and k-meshes, with no correction. The electrons' responses are plain r²SCAN's. The spectrum is of independent electrons on a finer mesh, with the empty bands raised by HSE06's shift. Tauc's line is fitted where α is 30,000 to 200,000 per cm, and no gap is given where it ends well below the cells' lowest transitions. The index is at 633 nm, from ε∞ in a finite field, with that spectrum's dispersion.", "check_against_measurements": {"summary": "Against measurements on dense films and bulk glasses of oxides and oxynitrides, this method's mean error, and its root-mean-square error in a change, were: density 1% low and 5% (45 cases); Young's modulus 18% low and 21% (29 cases); index 1% high and 3% (34 cases); dielectric constant κ 3% low and 37% (76 cases); Tauc gap 13% low and 23% (31 cases, and 1 with no value). Over amorphous materials of all sorts, they were 1% high and 2% for 50 bond lengths, and 1% high and 13% for 53 coordination numbers. No formation energy or thermal conductivity was compared.", "properties": {"density": {"bar": "met", "least_change_taken_as_resolved": "12%"}, "Young's modulus": {"bar": "missed, with an error in a change of 21% (23% among films), against a bar of 11% and 64% for predicting no change", "least_change_taken_as_resolved": "26%"}, "refractive index": {"bar": "missed, with an error in a change of 4.1% among films, against a bar of 3.5% and 19% for predicting no change", "least_change_taken_as_resolved": "7%"}, "dielectric constant κ": {"bar": "missed, with an error in a change of 37% (45% among films), against a bar of 15% and 90% for predicting no change", "least_change_taken_as_resolved": "57%"}, "Tauc gap": {"bar": "missed, with an error in a change of 23%, against a bar of 9% and 39% for predicting no change", "least_change_taken_as_resolved": "26%"}, "mean bond length": {"bar": "missed, with an error in a change of 2.7% among films, against a bar of 2% and 22% for predicting no change", "least_change_taken_as_resolved": "4%"}, "mean coordination number": {"bar": "missed, with an error in a change of 13% (15% among films), against a bar of 10% and 69% for predicting no change", "least_change_taken_as_resolved": "17%"}}}, "atoms_in_the_cell": {"Al": 6, "Hf": 21, "La": 8, "O": 63}, "density_g_per_cm3": 7.538, "youngs_modulus_gpa": 103.125, "mean_coordination": 6.029, "mean_bond_length_angstrom": 2.158, "formation_energy_ev_per_atom": -3.633, "static_dielectric_constant": 18.606, "refractive_index": 1.992, "tauc_gap_ev": 5.42, "bulk_modulus_gpa": 74.934, "shear_modulus_gpa": 40.58, "electronic_dielectric_constant": 3.861, "hse06_gap_between_levels_at_gamma_ev": 5.213, "failures": [], "structure_from_the_learned_potential": {"cubic_cell_side_angstrom": 11.036, "positions_angstrom": {"Al": [[4.986, 3.556, 3.503], [2.98, 8.824, 8.583], [0.428, 3.414, 9.421], [2.536, 2.037, 5.188], [2.658, 5.066, 3.761], [4.248, 10.96, 7.465]], "Hf": [[6.094, 2.515, 0.181], [7.396, 5.465, 9.696], [2.125, 4.714, 6.938], [8.805, 9.493, 4.197], [8.094, 10.796, 0.212], [10.082, 4.779, 4.158], [3.964, 6.541, 1.427], [3.208, 1.303, 9.81], [1.074, 7.736, 2.797], [6.121, 8.817, 2.815], [1.519, 6.67, 10.394], [3.483, 7.729, 5.191], [6.886, 5.295, 1.89], [8.911, 2.038, 9.054], [6.906, 6.225, 5.179], [5.034, 0.224, 4.538], [3.172, 10.045, 1.659], [9.264, 4.839, 7.148], [5.551, 8.302, 10.046], [9.307, 7.899, 1.192], [4.241, 5.459, 9.31]], "La": [[0.162, 8.066, 6.735], [7.628, 10.173, 7.695], [7.94, 1.749, 3.143], [10.667, 1.345, 6.148], [0.348, 10.429, 9.642], [10.035, 4.455, 0.886], [5.999, 3.012, 7.306], [0.337, 0.94, 2.378]], "O": [[1.668, 2.851, 6.463], [9.067, 6.094, 5.402], [7.152, 4.946, 6.672], [9.896, 9.312, 0.08], [0.029, 6.814, 1.047], [5.741, 2.117, 4.419], [2.272, 5.773, 8.623], [9.2, 0.071, 9.476], [1.185, 1.353, 4.354], [9.484, 3.434, 5.454], [4.223, 2.041, 0.234], [11.026, 10.395, 7.416], [6.279, 4.793, 3.977], [9.629, 0.307, 4.141], [5.75, 6.878, 2.538], [4.441, 9.2, 3.967], [4.113, 4.388, 7.567], [8.712, 5.451, 2.748], [2.294, 0.035, 0.209], [5.652, 3.99, 9.651], [8.008, 3.791, 8.643], [4.816, 9.464, 8.596], [6.733, 0.869, 1.308], [1.27, 8.058, 4.774], [1.436, 9.735, 2.549], [2.832, 5.744, 5.415], [7.771, 9.222, 1.682], [10.43, 3.156, 8.007], [7.196, 1.408, 9.945], [8.314, 1.325, 7.246], [10.099, 3.136, 2.807], [5.711, 10.717, 6.429], [10.077, 8.33, 3.068], [3.534, 0.738, 5.879], [3.595, 7.573, 9.766], [7.715, 4.049, 0.314], [7.195, 9.36, 9.973], [8.899, 6.21, 8.588], [3.942, 4.794, 2.508], [0.887, 5.33, 3.422], [5.95, 6.683, 8.853], [3.899, 0.397, 2.813], [0.209, 5.484, 6.705], [8.149, 6.49, 0.358], [2.985, 6.943, 3.246], [2.784, 8.43, 6.897], [1.953, 2.657, 9.312], [9.34, 0.69, 1.453], [1.219, 8.299, 9.147], [6.097, 3.377, 2.053], [2.35, 7.848, 1.024], [3.333, 3.359, 4.316], [5.269, 7.133, 5.759], [5.585, 6.095, 0.19], [0.332, 5.015, 10.119], [4.67, 1.356, 8.436], [6.922, 10.542, 3.888], [7.422, 7.968, 4.103], [4.864, 8.878, 1.017], [10.401, 2.494, 10.507], [9.02, 9.133, 6.071], [3.009, 5.405, 0.016], [2.703, 10.658, 8.539]]}}, "structure_relaxed_by_dft": {"cubic_cell_side_angstrom": 10.992, "positions_angstrom": {"Al": [[4.951, 3.544, 3.506], [2.959, 8.798, 8.539], [0.457, 3.413, 9.386], [2.529, 1.969, 5.149], [2.646, 5.069, 3.732], [4.257, 10.921, 7.474]], "Hf": [[6.074, 2.517, 0.204], [7.356, 5.432, 9.674], [2.136, 4.618, 6.854], [8.748, 9.428, 4.155], [8.041, 10.772, 0.232], [10.112, 4.783, 4.29], [3.936, 6.469, 1.382], [3.185, 1.357, 9.792], [1.073, 7.678, 2.754], [6.077, 8.778, 2.778], [1.506, 6.631, 10.318], [3.442, 7.728, 5.149], [6.895, 5.283, 1.919], [8.912, 2.028, 9.051], [6.853, 6.219, 5.199], [5.04, 0.229, 4.541], [3.201, 10.079, 1.705], [9.174, 4.789, 7.131], [5.51, 8.235, 10.005], [9.271, 7.875, 1.181], [4.214, 5.417, 9.198]], "La": [[0.162, 8.05, 6.702], [7.631, 10.109, 7.695], [7.94, 1.782, 3.163], [10.593, 1.319, 6.095], [0.357, 10.399, 9.639], [10.049, 4.421, 0.975], [6.006, 2.916, 7.224], [0.357, 0.925, 2.338]], "O": [[1.63, 2.752, 6.42], [8.972, 6.095, 5.438], [7.085, 4.911, 6.682], [9.874, 9.318, 0.111], [0.016, 6.789, 1.007], [5.728, 2.137, 4.451], [2.185, 5.753, 8.483], [9.16, 0.057, 9.439], [1.197, 1.246, 4.33], [9.296, 3.38, 5.428], [4.194, 2.072, 0.272], [10.962, 10.342, 7.398], [6.181, 4.823, 3.99], [9.579, 0.281, 4.113], [5.707, 6.859, 2.474], [4.384, 9.213, 3.884], [4.097, 4.322, 7.478], [8.693, 5.382, 2.814], [2.251, 0.121, 0.267], [5.63, 3.983, 9.622], [7.975, 3.757, 8.636], [4.8, 9.418, 8.537], [6.666, 0.86, 1.338], [1.261, 8.012, 4.742], [1.469, 9.674, 2.532], [2.838, 5.741, 5.384], [7.772, 9.216, 1.731], [10.4, 3.161, 7.981], [7.198, 1.401, 9.948], [8.283, 1.323, 7.249], [10.183, 3.122, 2.878], [5.743, 10.756, 6.445], [10.041, 8.273, 3.049], [3.54, 0.713, 5.893], [3.563, 7.512, 9.672], [7.708, 4.013, 0.346], [7.161, 9.296, 9.976], [8.883, 6.185, 8.556], [3.898, 4.745, 2.473], [0.897, 5.35, 3.326], [5.939, 6.641, 8.774], [3.842, 0.512, 2.864], [0.168, 5.277, 6.322], [8.115, 6.441, 0.395], [3.004, 6.932, 3.214], [2.75, 8.464, 6.846], [2.032, 2.784, 9.207], [9.279, 0.76, 1.441], [1.198, 8.272, 9.095], [6.082, 3.377, 2.073], [2.339, 7.759, 0.98], [3.3, 3.352, 4.335], [5.243, 7.2, 5.753], [5.562, 6.121, 0.132], [0.297, 4.998, 10.081], [4.677, 1.353, 8.461], [6.885, 10.493, 3.888], [7.372, 7.901, 4.053], [4.838, 8.908, 0.981], [10.463, 2.42, 10.471], [8.967, 9.065, 6.037], [3.004, 5.345, 10.926], [2.704, 10.634, 8.574]]}}, "run_times": ["melt and quench on the learned potential PET-MAD-S 1.6 (with VASP's single points, to correct its pressure), 6 runs (98 to 103 atoms): 3,618 to 9,944 s each on 4 vCPUs (AMD EPYC, Intel Xeon).", "r²SCAN+rVV10 relaxation in VASP, 6 runs (98 to 103 atoms): 651 to 1,550 s each on 16 vCPUs (AMD EPYC).", "r²SCAN response to a field in VASP, 4 runs (98 to 103 atoms): 1,856 to 2,552 s each on 16 vCPUs (AMD EPYC).", "r²SCAN+rVV10 force constants in VASP, 4 runs (98 to 103 atoms): 1,028 to 1,394 s each on 16 vCPUs (AMD EPYC).", "r²SCAN+rVV10 elastic constants in VASP, 6 runs (98 to 103 atoms): 1,202 to 4,630 s each on 16 vCPUs (AMD EPYC, Intel Xeon).", "HSE06 levels in VASP, 4 runs (98 to 103 atoms): 217 to 456 s each on 16 vCPUs (AMD EPYC, Intel Xeon).", "r²SCAN optical spectrum in VASP, 4 runs (98 to 103 atoms): 873 to 1,263 s each on 16 vCPUs (AMD EPYC)."]}